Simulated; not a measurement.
{"formula": "SrCa2O3", "space_group": "P-3m1", "property": "point defect", "of": {"defect": "O vacancy", "site": ["O", "1b", 0, 0, 0.5]}, "method": {"name": "r²SCAN supercell at one k-point, searched from several starting structures in PBEsol, corrected for its size, and set against HSE06's band edges", "program": "VASP 6.6.1, with our DFT code for the band edges and the permittivity, and pydefect 0.10.1 for the correction", "known_error": "Seven anion vacancies' levels were 0.6 eV from measured ones on average; formation energies were 0.5 eV off for Schottky and Frenkel pairs, nearly all in halides, and a like calculation of neutral oxygen vacancies was 0.8 eV off."}, "notes": ["The remaining notes are on the crystal's structure and ground state.", "The gap in r²SCAN is typically 20 to 30% too narrow, by our tests."], "caution": "Some of these results are doubtful; see the notes after them.", "values": {"host_band_gap_eV": 5.0, "stable_charges": [2, 1, 0], "further_charges_may_be_stable": true, "transition_levels": [{"charges": "+2/+1", "above_valence_band_eV": 2.27, "below_conduction_band_eV": 2.73}, {"charges": "+1/0", "above_valence_band_eV": 3.93, "below_conduction_band_eV": 1.08}], "formation_energy_with_fermi_level_at_valence_band_top_eV": {"+2": -4.97, "+1": -2.71, "0": 1.22}, "formation_energy_with_fermi_level_in_mid_gap_eV": -0.21, "growth_for_these_energies": {"favours_the_defect": "most", "chemical_potentials_from_elements_at_0_K_eV": {"O": -5.95}, "in_equilibrium_with": ["the phases into which the crystal would decompose, in its place", "elemental Sr", "solid SrO from the Materials Project"]}, "opposite_growth": {"chemical_potentials_from_elements_at_0_K_eV": {"O": -1.1}, "in_equilibrium_with": ["the phases into which the crystal would decompose, in its place", "O₂ gas at 1000 K and 1 bar"], "adds_to_formation_energy_eV": 4.85}, "unpaired_electrons": {"+2": 0, "+1": 1, "0": 0}, "capture_of_a_carrier": {"charge_before": 2, "captures": "electron", "zero_phonon_line_eV": 2.73, "relaxation_energy_eV": 0.83, "mean_phonon_energy_meV": 52, "huang_rhys_factor": 16.0, "classical_barrier_to_nonradiative_capture_eV": 1.09, "emission_peak_if_radiative_eV": 1.9, "emission_width_at_300_K_eV": 0.56}}, "structure": {"cell": {"a": 3.474, "c": 8.536}, "sites": [["Sr", "1a", 0, 0, 0], ["Ca", "2d", "1/3", "2/3", 0.3401], ["O", "1b", 0, 0, 0.5], ["O", "2d", "1/3", "2/3", 0.8198]], "relaxed_in": "r²SCAN", "starting_structure": "a calculated one from the Open Quantum Materials Database"}, "ground_state": {"method": "r²SCAN", "program": "our DFT code", "energy_above_hull_meV_per_atom": 25, "magnetic_order": "none"}, "notes_on_the_results": {"notes": ["Charges from +2 to 0 were calculated, in a supercell of 54 atoms whose images lie 10.4 Å apart. There, at one mean-value k-point, away from Γ, VASP relaxed six defect structures with PBEsol, and then, with r²SCAN, the best at each charge that the defect held. A relaxation stops, often at its first step in the second functional, once it is predicted to gain under 4 meV more in the first or 8 meV in the second, and that gain is counted. One that runs out of steps may have up to 50 meV left. The size correction (after Kumagai and Oba) uses a static permittivity of 15.2 to 15.3 by axis. Of two sites it is on the one that is lowest at a charge of +2, by 0.09 eV in PBEsol. Its other charges were started only there, and on another site its levels may differ.", "Aligned by the mean electrostatic potential, HSE06's valence-band top lies 0.73 eV below r²SCAN's, and its conduction-band bottom 0.35 eV above r²SCAN's, whose gap is 3.92 eV with the supercell's settings. Unless it is said below, a deep level stays put while those edges move, so its depth changes by that edge's shift.", "At a charge of +2, its 6 nearest Ca (at first 2.43 Å away) move about 0.2 Å outwards. At a charge of +1, with one unpaired electron and 65% of the atoms' spin on six Ca, its 6 nearest Ca (at first 2.43 Å away) move about 0.1 Å outwards. At a charge of 0, its 6 nearest Ca (at first 2.43 Å away) move about 0.05 Å outwards.", "These energies put the crystal 25 meV per atom above its competing phases of other formulas, which is within the functional's error, so it is taken as level with them, which narrows the chemical potentials' range or fixes them.", "At a charge of +2 the defect can capture an electron from the conduction-band bottom, which frees 2.73 eV. The atoms then move, by 1.5 amu^½ Å in mass-weighted distance, and give 0.83 eV to phonons, so the emission peaks at 1.90 eV. Of that relaxation, 0.49 eV is the correction for the cell's size, mostly for the ions' polarisation beyond it. The motion and its forces are only those within the cell. By the forces that set off that motion, the phonons' mean energy is 52 meV, and so the Huang–Rhys factor is 16. That makes the band 0.49 eV wide at half its height in the cold, and 0.56 eV at 300 K. The two states' parabolas cross 1.1 eV up, which is the classical barrier to capture without light. Any error in HSE06's gap passes into these energies. Stiff modes rule the phonons' mean energy, so the Huang–Rhys factor is a lower bound. In our tests in GaN, this method's emission peaks were 0.15 to 0.9 eV too low.", "No run was made at a negative charge, since the search stops where PBEsol shows no level of the defect's own for more electrons, so such a state isn't ruled out.", "O₂ is taken as no richer than at 1000 K and 1 bar, and all else is at 0 K. With the Fermi level less than 2.71 eV above the valence-band top its energy is below zero, so it would form until it had pushed the Fermi level back.", "HSE06 often makes so wide a gap too narrow, by a few tenths of an eV or, in the widest, by over 2 eV, so levels may lie further from one edge or both than is given, and one just inside the true gap may be missed. The edges' error also passes into the formation energies of charged states, and of those with a shallow or localised carrier."]}, "run_times": {"this_property": ["Our DFT code, r²SCAN single point (6 atoms, 144 k-points): 4 s on 4 vCPUs (AMD EPYC).", "Our DFT code, HSE06 single point with band energies (6 atoms, 81 k-points, bands at 1 k-point): 15 s on 16 vCPUs (AMD EPYC).", "Our DFT code, r²SCAN single point with band energies (6 atoms, 243 k-points, bands at 4 k-points): 5 s on 4 vCPUs (AMD EPYC).", "Our DFT code, r²SCAN DFPT Γ-point phonons, permittivity and Born charges with their ground state (6 atoms, 144 k-points, further k-points of its own for the field's response): 31 s on 4 vCPUs (AMD EPYC).", "pydefect, finite-size charge corrections, 8 runs: 2 to 3 s each on 4 vCPUs, summing to 18 s.", "Its runs, timed or not, include those on the perfect crystal, and any on an element, but not those behind its hull of competing phases."]}}